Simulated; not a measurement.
{"film": "Cu", "face": "Cu(111)", "precursor": "[Cu(iPr-amd)]2", "co_reactants": ["N2H4"], "abbreviations": {"HiPr-amd": "N,N'-diisopropylacetamidine, C8H18N2", "iPr-amd": "N,N'-diisopropylacetamidinate, C8H17N2"}, "about": "A calculated cycle of thermal atomic layer deposition (ALD), in growth on one face of the film itself, so it says nothing of nucleation on another material. Its values are calculated, and use a measurement only where they say so. The precursor and the process may never have been tried, and volatility wasn't calculated. * marks an adsorbed species, (g) a gas and (s) a solid. Formulas show which atoms are joined, and no multiple bonds.", "caveat": "In rev-vdW-DF2's tests of this slab with Cl, CO and an adatom, a finer k-mesh than the energies' moved an energy of adsorption by up to 0.02 eV (1.4%), a wider cell (where the site was the same) by 0.03 eV (2.2%), and more held layers by 0.04 eV (3.0%), where the percentages are of those energies' mean size.", "series": ["Thermal ALD on Cu(111) with N2H4, in which the metal's precursor changes", "Thermal ALD on Cu(111) from [Cu(iPr-amd)]2, in which the co-reactant changes", "Thermal ALD from [Cu(iPr-amd)]2 and N2H4, in which the film or its face changes"], "conditions": "[Cu(iPr-amd)]2 at 10 Pa for 2 s, then N2H4 at 100 Pa for 10 s, each followed by 5 s in vacuum. Single Cu(iPr-amd) units are in equilibrium with larger molecules, which are taken to land as such units with no barrier.", "method": {"slab": "The slab was cut from the crystal at rev-vdW-DF2's lattice (a = 3.608 Å), and is 6.2 Å thick, with its lowest 50% of atoms held.", "dft": "Plane-wave PAW DFT in our DFT code. Each adsorbed fragment and each step was calculated alone on a slab about 11 to 14 Å wide. Learned potentials proposed poses and paths, and rev-vdW-DF2 gave the structures and the adsorbates' harmonic vibrations. r²SCAN+rVV10, optB88-vdW and RPBE are single points on those. optB88-vdW is close kin to rev-vdW-DF2, so their agreement shows little. RPBE has no dispersion, and can leave a molecule unbound on those structures, which acts as a false barrier to its landing, so its kinetics means little for bulky precursors.", "network": "The steps were listed by rule: the loss of each ligand, the scissions of small fragments, chosen transfers of H and of ligands, and the ways to volatile products. A step outside that list may be faster. A metal complex or silane that any of our cycles doses is taken only in the pose in which it lands, even where a step makes it on the face. Some have a form that is lower by 0.2 to about 2 eV, so such a step can be far too slow. A larger ligand breaks down only by the one or two routes that a rough search with the learned potential PET-MAD found easiest, and takes H in one order. That choice matters: for one Ru precursor, adding other cycles' carbon fragments cut the growth 7 to 600 times, and the precursor's own deposition thousands of times.", "rates": "Harmonic transition-state theory, on the adsorbates' own modes less a saddle's lowest, with those under 50 cm⁻¹ raised to that, and ideal gases with their full entropy. There's no tunnelling, and equivalent paths count once. Diffusion and a molecule's landing in its adsorbed state are assumed to have no barrier. An atom joins or leaves a solid, with no barrier, as a bare adatom. On a flat face a lone one usually lies well above the solid, so the last ligand may leave more easily at a real step or island. A metal atom can also do so with one of the face's O, as at a kink, and in a further run with one halogen. Either can give etching, which may or may not be real. Where DFT's layers of a compound film's own elements, or of Al or Zn, gather into islands, atoms also pass straight between those and the solids, which can speed etching as well as growth, though a step's values are a lone adatom's. Other atoms first have to leave theirs.", "simulation": "Our own mean-field rate equations, with 15 sites a nm² and nothing fitted to measurements, ran from the clean face for up to 100 cycles. Residues can go on building up for thousands, so even a growth that isn't marked as still changing may later fall, or stop. By-products never return, one with a metal, Si or B but no C or H leaves no faster than its vapour pressure in that functional allows (where it isn't also a reactant, and the calculated solids and 100 Pa of O2 can make it up; RPBE's is often many powers of ten above the others', and can give false etching), and the face keeps its structure. In a cycle, residues stay on top and block the face, and a solid that their chemical potentials favour is only noted. The precursor was also run by itself, on the steps that all its cycles on this face share, and once more with its metal's carbides, nitrides, oxides and phosphides free to grow and one atomic layer of the film within reach. Any carbon of its own can also become graphite, with no barrier, in a third such run, and in no other. In those three its own O, and its N except on a nitride, are crowded as its other fragments are. No other solid has a surface of its own, so the model can miss the growth of an oxide that ends a real window. The cycles ended sooner only where they repeated exactly, or were very slow to integrate. Any others are marked as still changing if their deposit varied by over 5% plus 0.005 atoms a nm² in the last 30, unless they swing. A swing's mean can depend on the time steps. Bare foreign adatoms that are under 1e-20 a site name no solid, unless the face also holds islands of them, or bare carbon chains.", "crowding": "A fragment's binding weakens as in DFT's layers of it, or of one with the same two or more atoms other than H, and steeply beyond the densest, which a small cell can make too sharp for a large ligand. Any other, and NH3, is raised by the layer's spreading pressure times its van der Waals footprint, and if it's volatile by at most its binding. Any attraction in DFT's layers is left out, unless single atoms gather into islands. A gas with a calculated vapour pressure counts as volatile above 1e-4 Pa, a sharp switch that can itself start or stop the growth. Only this cycle's own layers lend their curves, so another cycle on this face may crowd the same fragment differently. A molecule that may lie on top of the layer takes almost no room, so one that evaporates slowly can pile up past a layer. A metal complex's saddle is raised as its reactants are, and any other by the mean of its two sides. There are no hydrogen bonds between unlike species, so NH3 and H2O are hindered too much. In 5678 of our rev-vdW-DF2 calculations of a fragment or a saddle in a layer of another, made after this rule was chosen, the mean rise was 0.52 eV, and 0.80 eV by this rule, whose mean error was 0.50 eV (77% of the rises' mean size). 40% of those layers were of O, CO, Cl or F, and 75% on pure metals. A full layer can jam, since a step's products need their whole size in it, which can give a false lack of growth. Growth can be very sensitive to those sizes: making one residue 7% smaller cut one cycle's a hundredfold, and giving fragments that differ only in H their own sizes, in place of one, moved some onsets by over 200 K, in several functionals alike. The model also assumes that H crowds only H, that bare metal atoms crowd only each other, that a co-reactant's own O, N, halogen, Si, B, Al or Zn species crowd only each other (but for O beside a halide or oxide precursor), and that all the rest crowd each other. In DFT's layers those groups do crowd each other. The assumption stands in for a real layer's defects and for reactions on top of it, so the groups' amounts can add up to more than a real face holds. One further run has a single group. Where a layer was calculated in two cells, and its lone fragment binds more strongly in the wider one than in the narrower, that gain is left out, as is any smaller repulsion."}, "checks_against_measurements": ["This model missed our pass mark against published processes (70% of each outcome right, and temperatures within 50 K, better than guessing their median and 75% in order). So did an earlier version, whose cases guided its changes. It ran at its own doses, on flat faces, and is fitted to no case, but wasn't built blind to any. Growth counted, self-limited or not, at any temperature that the paper tried, unless one foreign solid stayed favoured. The figures are rev-vdW-DF2's. Its new cases are too few for a pass. Of 6 processes that grew the metal, it grew it in 3, but all of those are just old cases with one more dose. In 6 that grew an oxide or a nitride, it grew no metal, but nothing else either. For 7 precursors, its temperatures of decomposition were a mean 219 K from the published ones (42% of the absolute temperature; +162 K with its sign), or 120 K (23%; +40 K) if their carbon can become graphite, against 85 K for guessing their median. Many of the published ones are only upper bounds, and one is disputed. On the old cases, which are no test of the changes, it grew the metal in 19 of the 24 that did (RPBE in 4, and rev-vdW-DF2 in 2 if every adsorbate crowds every other), and wrongly in 3 of the 11 that didn't. It was off by 78 K (16%; +58 K) in 18 lowest reported temperatures of growth, against 47 K for guessing, and by 267 K (50%; +255 K) in 8 of decomposition, or 126 K (24%; +37 K) with graphite, against 86 K. Temperatures outside 50 to 650 °C count as those ends, and without graphite 9 of the 15 precursors didn't decompose below 650 °C. Most of the processes that grew the metal burn the ligands of Ru, Rh or Ir, and none confirms the model's growth from a chloride, or of a silicide or an aluminide.", "The model also missed our pass mark on published processes for Co, Cu, Ni, Pt, W and four nitrides, with no silicide or aluminide among them. They were listed beforehand, but the model was then changed after runs on closely related cycles, and a few weren't calculated. In rev-vdW-DF2 it grew the metal in 13 of 15 that did (7 if every adsorbate crowds every other, and 4 in RPBE), though two of those were only a Cu precursor's own decomposition. The count stayed at 13 until more of nitrogen's steps were added, which made it 14, but that came after these results had been seen, so the gain is no test. It grew the metal in just 2 of 12 more that had been set aside as poorer tests. It grew a conducting nitride in 2 of 10 that did, and only from 450 °C. Of 28 that gave an oxide, another nitride or nothing, it wrongly grew the conductor in 11 (4 with that crowding), and nothing in 14. With O₂ or O₃ as the only co-reactant, all 12 processes of Co, Cu, Ni and W really gave oxides, but it gave the metal in 7. It was off by a mean 122 K (23% of the absolute temperature; +89 K with its sign) in 11 lowest reported temperatures of growth, most of all on the nitrides, against 79 K for guessing their median. In 11 temperatures of decomposition, many only bounds and none on Cu or Ni, it was off by 264 K (51%; +264 K), or 135 K (26%; +84 K) with graphite, against 66 K. Those figures count as 650 °C the 2 that didn't grow below that, and the 7 that didn't decompose (1 with graphite).", "Against the tabulated enthalpies of 26 whole reactions of 12 precursors (halides, carbonyls and RuO₄), for each molecule of precursor, the mean absolute error was 1.57 eV (47% of the mean size) in rev-vdW-DF2, 1.59 (47%) in r²SCAN+rVV10, 1.94 (57%) in optB88-vdW and 1.76 (52%) in RPBE. Every one was too far uphill in every method, so the methods' spread doesn't show this error. VASP repeated three of them in all but RPBE, and was a further 0.05 to 0.36 eV uphill (2% to 13% of the error). In rev-vdW-DF2, 93 differences between them of over 0.3 eV (5.1 on average) were 15% off, and 95% had the right sign. So rev-vdW-DF2 missed our pass mark (0.5 eV and 15%). For 3 that burn two precursors' ligands, the mean absolute error was 5.53 eV (8.9% of the mean size) in rev-vdW-DF2, 4.46 (7.1%) in r²SCAN+rVV10, 5.67 (9.1%) in optB88-vdW and 4.88 (7.8%) in RPBE. So rev-vdW-DF2 missed our pass mark (the same).", "Against 15 barriers of small molecules on Ru, Rh, Ir and NiAl, derived from measurements (three are those of functionals that match molecular beams, one of them RPBE), the mean absolute error was 0.41 eV (46% of the mean size) in rev-vdW-DF2, 0.50 (55%) in r²SCAN+rVV10, 0.35 (39%) in optB88-vdW and 0.16 (18%) in RPBE. On average rev-vdW-DF2 put the 7 from the gas 0.56 eV (77%) too low, the 5 splittings on the surface 0.29 eV (31%) too low and the 3 recombinations 0.28 eV (22%) too high. In rev-vdW-DF2, 29 differences between them of over 0.2 eV (0.87 on average) were 58% off, and 86% had the right sign. So rev-vdW-DF2 missed our pass mark (0.2 eV and 25%, with differences under 50% off and 85% right in sign). RPBE met it. Trends between faces are barely tested. No measured case had a halogen, a precursor or a large ligand, or was on Mo or a silicide.", "Against 9 binding energies of H, O and small molecules on Ru, Rh and Ir, derived from measurements, the mean absolute error was 0.33 eV (29% of the mean size) in rev-vdW-DF2, 0.49 (43%) in r²SCAN+rVV10, 0.33 (29%) in optB88-vdW and 0.29 (25%) in RPBE. In rev-vdW-DF2, all of them were too strong. RPBE's error is mostly that of NH₃ and two alkanes, which it binds too weakly or not at all. In rev-vdW-DF2, 7 differences between them of over 0.2 eV (0.61 on average) were 25% off, and 100% had the right sign. So rev-vdW-DF2 missed our pass mark (0.2 eV and 25%, with differences under 50% off and 85% right in sign). Trends between faces are barely tested. No measured case had a halogen, a precursor or a large ligand, or was on Mo or a compound."], "this_network": {"fragments": 74, "steps": {"with a saddle": 114, "with an estimated top": 1}, "layers": 12}, "how_steps_are_given": "Each functional's list is the reaction energy and the barrier (electronic, in eV), and log10 of the rate constant per second at 200, 300 and 400 °C. All are for the bare face, and count from reactants that lie apart, so crowding changes them. A rate is the constant times each reactant's coverage, and a landing's is for one site at its dose's pressure. The bonds and the prefactor are rev-vdW-DF2's, and the prefactor goes with the electronic barrier at 300 °C. The lists of fastest steps rank only scissions, chosen transfers and desorption, and not additions or most other reverse steps, which may be faster.", "cycle": {"simulation": "rev-vdW-DF2's at 50 °C", "outcome": "unlimited growth, with solid Cu3N (which is unstable to its elements at 300 °C, and so stands for an impure film) favoured", "its last cycle's balance for each Cu atom, to two figures, without traces but with side reactions, which an endless supply of gas can make huge": "0.5 [Cu(iPr-amd)]2(g) → Cu(s) + 0.48 HiPr-amd(g) + 0.53 CH3CH(CH3)NC(CH3)NC(CH3)CH3(g) + 0.05 NH3(g)", "route": "One closed route along that cycle's net flows, for one unit of Cu. Others run beside it, so its net reaction needn't be the balance. On balance this route takes up no N2H4.", "net": {"reaction": "1/2 [Cu(iPr-amd)]2(g) → Cu(s) + 1/2 HiPr-amd(g) + 1/2 CH3CH(CH3)NC(CH3)NC(CH3)CH3(g)", "electronic energy, and free energy at 200, 300 and 400 °C with each gas at 1 bar, in eV": {"rev-vdW-DF2": [-0.09, -0.66, -0.77, -0.88], "r²SCAN+rVV10": [-0.15, -0.72, -0.83, -0.95], "optB88-vdW": [-0.02, -0.59, -0.7, -0.81], "RPBE": [-0.32, -0.89, -1.0, -1.11]}, "agreement": "The functionals agree on the sign at 300 °C, where they differ by up to 0.30 eV, or 36% of its mean size.", "by_other_methods": {"about": "Enthalpy at 298 K, partly from measurement. The gases and the solid's free atoms are in each method, in Gaussians, with rev-vdW-DF2's vibrations. The atoms condense by their elements' measured enthalpies of sublimation (CRC Handbook, 2000), and a compound forms from its elements in rev-vdW-DF2. It has no spin–orbit coupling, whose lowering of a heavy atom would put deposition further downhill. No rate or simulation uses it. Against the tabulated enthalpies of 12 reductions of gaseous halides and oxides by H₂, the mean absolute error was 0.46 eV (20% of the mean size) in ωB97M-V, 0.55 (23%) in ωB97M(2) and 0.35 (15%) in CCSD(T). So ωB97M-V missed our pass mark (0.5 eV and 15%). On the 26 reactions by which the slabs' methods were checked, the mean absolute error was 0.72 eV (21% of the mean size) in ωB97M-V, 0.85 (25%) in ωB97M(2) and 0.32 (9.4%) in CCSD(T). On the 3 that burn ligands, the mean absolute error was 1.68 eV (2.7% of the mean size) in ωB97M-V, 1.68 (2.7%) in ωB97M(2) and 0.32 (2.1%) in CCSD(T) (on the 1 that gave a value). No scored case had Rh or Ir.", "enthalpy_at_25_°C_eV": {"ωB97M-V": -0.06, "ωB97M(2)": 0.32}}}, "doses": [{"dose": "[Cu(iPr-amd)]2", "sum": "1/2 [Cu(iPr-amd)]2(g) → Cu(s) + 1/2 HiPr-amd(g) + 1/2 CH3CH(CH3)NC(CH3)NC(CH3)CH3(g)", "steps": [{"step": "[Cu(iPr-amd)]2(g) → 2 Cu(iPr-amd)*", "times": "1/2", "rev-vdW-DF2": [-1.48, 0.0, 3.6, 3.6, 3.5], "r²SCAN+rVV10": [-2.2, 0.0, 3.6, 3.6, 3.5], "optB88-vdW": [-1.76, 0.0, 3.6, 3.6, 3.5], "RPBE": [1.19, 1.19, -14.8, -12.5, -10.8]}, {"step": "Cu(iPr-amd)* → Cu* + iPr-amd*", "rev-vdW-DF2": [0.18, 0.39, 8.2, 8.9, 9.4], "r²SCAN+rVV10": [0.2, 0.37, 8.4, 9.0, 9.5], "optB88-vdW": [0.2, 0.4, 8.0, 8.8, 9.3], "RPBE": [0.36, 0.73, 4.5, 5.8, 6.8], "bonds_at_the_saddle": "Cu–N 3.59 Å", "log10_prefactor": 12.3}, {"step": "iPr-amd* → CH3CH(CH3)NC(CH3)NC(CH3)CH3* + H*", "times": "1/2", "rev-vdW-DF2": [0.65, 1.07, 3.3, 5.0, 6.3], "r²SCAN+rVV10": [0.49, 1.08, 3.2, 5.0, 6.2], "optB88-vdW": [0.74, 1.12, 2.8, 4.6, 5.9], "RPBE": [0.98, 1.2, 2.0, 3.9, 5.3], "bonds_at_the_saddle": "C–H 1.86 Å", "log10_prefactor": 14.5}, {"step": "iPr-amd* + H* → HiPr-amd*", "times": "1/2", "rev-vdW-DF2": [-0.19, 0.75, 5.6, 7.0, 8.0], "r²SCAN+rVV10": [0.04, 0.89, 4.2, 5.8, 7.0], "optB88-vdW": [-0.23, 0.8, 5.2, 6.6, 7.7], "RPBE": [-0.55, 0.78, 5.4, 6.8, 7.8], "bonds_at_the_saddle": "N–H 1.54 Å", "log10_prefactor": 13.6}, {"step": "HiPr-amd* → HiPr-amd(g)", "times": "1/2", "rev-vdW-DF2": [1.07, 1.07, 7.7, 9.5, 10.8], "r²SCAN+rVV10": [1.36, 1.36, 4.6, 6.9, 8.6], "optB88-vdW": [1.24, 1.24, 5.8, 8.0, 9.5], "RPBE": [-0.47, 0.0, 13.0, 13.1, 13.1], "log10_prefactor": 18.9}, {"step": "CH3CH(CH3)NC(CH3)NC(CH3)CH3* → CH3CH(CH3)NC(CH3)NC(CH3)CH3(g)", "times": "1/2", "rev-vdW-DF2": [1.03, 1.03, 9.4, 11.2, 12.4], "r²SCAN+rVV10": [1.54, 1.54, 3.9, 6.7, 8.6], "optB88-vdW": [1.11, 1.11, 8.5, 10.5, 11.8], "RPBE": [-1.11, 0.0, 13.0, 13.1, 13.1], "log10_prefactor": 20.2}, {"step": "Cu* → Cu(s)", "reaction_energy_eV": {"rev-vdW-DF2": -0.81, "r²SCAN+rVV10": -0.97, "optB88-vdW": -0.76, "RPBE": -0.7}}]}]}, "competing_reactions": {"fastest_steps_of_each_reactant_and_ligand": {"Cu(iPr-amd)*": [{"step": "Cu(iPr-amd)* → Cu* + iPr-amd*", "values": "as above"}, {"step": "Cu(iPr-amd)* → Cu(CH3CH(CH3)NC(CH3)NC(CH3)CH3)* + H*", "rev-vdW-DF2": [-0.06, 0.79, 6.9, 8.1, 8.9], "r²SCAN+rVV10": [-0.04, 0.82, 6.5, 7.8, 8.6], "optB88-vdW": [-0.01, 0.83, 6.4, 7.6, 8.5], "RPBE": [-0.53, 0.73, 7.5, 8.6, 9.3], "bonds_at_the_saddle": "C–H 1.62 Å", "log10_prefactor": 15.0}, {"step": "Cu(iPr-amd)* + H* → Cu* + HiPr-amd*", "note": "Its top is the highest of several saddles.", "rev-vdW-DF2": [-0.01, 0.77, 5.3, 6.7, 7.6], "r²SCAN+rVV10": [0.24, 0.88, 4.1, 5.6, 6.8], "optB88-vdW": [-0.03, 0.81, 4.8, 6.3, 7.3], "RPBE": [-0.19, 0.99, 2.9, 4.7, 6.0], "bonds_at_the_saddle": "Cu–N 1.99 Å, N–H 1.62 Å", "log10_prefactor": 13.4}, {"step": "Cu(iPr-amd)* → Cu(iPr-amd)(g)", "rev-vdW-DF2": [2.94, 2.94, -11.4, -6.1, -2.4], "r²SCAN+rVV10": [3.56, 3.56, -18.1, -11.6, -7.1], "optB88-vdW": [3.12, 3.12, -13.3, -7.7, -3.8], "RPBE": [1.17, 1.17, 7.4, 9.4, 10.8], "log10_prefactor": 19.7}], "N2H4*": [{"step": "N2H4* → N2H4(g)", "rev-vdW-DF2": [0.8, 0.8, 8.0, 9.2, 10.1], "r²SCAN+rVV10": [0.99, 0.99, 6.0, 7.6, 8.7], "optB88-vdW": [0.83, 0.83, 7.7, 9.0, 9.9], "RPBE": [0.2, 0.2, 13.0, 13.1, 13.1], "log10_prefactor": 16.3}, {"step": "iPr-amd* + N2H4* → HiPr-amd* + NH2NH*", "rev-vdW-DF2": [-0.13, 0.56, 6.5, 7.3, 7.9], "r²SCAN+rVV10": [-0.15, 0.56, 6.5, 7.3, 7.9], "optB88-vdW": [-0.11, 0.58, 6.3, 7.2, 7.7], "RPBE": [-0.13, 0.93, 2.5, 4.0, 5.0], "bonds_at_the_saddle": "N–H 1.36 Å, N–H 1.24 Å", "log10_prefactor": 12.2}, {"step": "N2H4* → 2 NH2*", "rev-vdW-DF2": [-0.95, 0.82, 5.5, 6.9, 7.8], "r²SCAN+rVV10": [-1.27, 0.75, 6.3, 7.5, 8.3], "optB88-vdW": [-0.95, 0.78, 6.0, 7.2, 8.1], "RPBE": [-0.66, 0.98, 3.9, 5.5, 6.6], "bonds_at_the_saddle": "N–N 2.13 Å", "log10_prefactor": 14.1}], "iPr-amd*": [{"step": "iPr-amd* + N2H4* → HiPr-amd* + NH2NH*", "values": "as above"}, {"step": "iPr-amd* → CH3CH(CH3)NC(CH3)NC(CH3)CH3* + H*", "values": "as above"}]}, "the_precursor_alone": {"about": "One dose and purge of the precursor on the clean face at 400 °C, in rev-vdW-DF2's simulation.", "gases_given_off_less_taken_up_per_nm2": {"CH3CH(CH3)NC(CH3)NC(CH3)CH3(g)": 18000, "[Cu(iPr-amd)]2(g)": -10000, "H2(g)": 7600, "HiPr-amd(g)": 2800, "CH3CN(g)": 0.072, "CH3CCH(g)": 0.026, "CH4(g)": 0.018}, "left_on_each_nm2": {}, "one_of_its_routes": "[Cu(iPr-amd)]2(g) → 2 Cu(s) + 2 CH3CH(CH3)NC(CH3)NC(CH3)CH3(g) + H2(g)", "steps": [{"step": "[Cu(iPr-amd)]2(g) → 2 Cu(iPr-amd)*", "values": "as above"}, {"step": "Cu(iPr-amd)* → Cu* + iPr-amd*", "times": "2", "values": "as above"}, {"step": "iPr-amd* → CH3CH(CH3)NC(CH3)NC(CH3)CH3* + H*", "times": "2", "values": "as above"}, {"step": "CH3CH(CH3)NC(CH3)NC(CH3)CH3* → CH3CH(CH3)NC(CH3)NC(CH3)CH3(g)", "times": "2", "values": "as above"}, {"step": "2 H* → H2*", "rev-vdW-DF2": [0.37, 0.91, 4.5, 6.2, 7.4], "r²SCAN+rVV10": [0.67, 1.01, 3.6, 5.4, 6.7], "optB88-vdW": [0.27, 0.94, 4.3, 6.0, 7.2], "RPBE": [0.19, 0.94, 4.3, 6.0, 7.2], "bonds_at_the_saddle": "H–H 1.00 Å", "log10_prefactor": 14.2}, {"step": "H2* → H2(g)", "rev-vdW-DF2": [0.04, 0.04, 11.2, 11.1, 11.0], "r²SCAN+rVV10": [0.05, 0.05, 11.1, 11.1, 11.0], "optB88-vdW": [0.05, 0.05, 11.1, 11.0, 11.0], "RPBE": [-0.02, 0.0, 11.9, 11.6, 11.5], "log10_prefactor": 11.4}, {"step": "Cu* → Cu(s)", "times": "2", "values": "as above"}]}, "by_thermodynamics": {"about": "Each reactant's most favourable overall reaction by itself or with the film, whatever its rate, among the calculated solids and this network's gases, by rev-vdW-DF2's free energy at 300 °C.", "[Cu(iPr-amd)]2": {"reaction": "[Cu(iPr-amd)]2(g) → 2 Cu(s) + 15/2 C(s) + 2 N2(g) + 17/2 CH4(g)", "electronic energy, and free energy at 200, 300 and 400 °C with each gas at 1 bar, in eV": {"rev-vdW-DF2": [-4.0, -11.11, -12.42, -13.7], "r²SCAN+rVV10": [-4.18, -11.29, -12.59, -13.87], "optB88-vdW": [-4.13, -11.24, -12.54, -13.82], "RPBE": [-5.37, -12.48, -13.78, -15.06]}, "agreement": "The functionals agree on the sign at 300 °C, where they differ by up to 1.36 eV, or 11% of its mean size."}, "N2H4": {"reaction": "N2H4(g) → 2 H2(g) + N2(g)", "electronic energy, and free energy at 200, 300 and 400 °C with each gas at 1 bar, in eV": {"rev-vdW-DF2": [-0.21, -1.88, -2.13, -2.38], "r²SCAN+rVV10": [-0.06, -1.73, -1.98, -2.23], "optB88-vdW": [-0.34, -2.0, -2.25, -2.51], "RPBE": [-0.4, -2.07, -2.32, -2.57]}, "agreement": "The functionals agree on the sign at 300 °C, where they differ by up to 0.34 eV, or 16% of its mean size."}}, "decomposition_in_the_gas": {"method": "Single points in Gaussian bases in our DFT code, on PBE0-D3(BJ) structures, for the single steps that a search with the learned potential OrbMol-v2 found likeliest. Saddles have transition-state theory's rates, and bonds that break without one a ceiling, from rejoining at every collision. The rates are for 10 Pa of the vapour in 100 Pa of N2, and are forward ones alone, so less is lost where the products rejoin. Surfaces, chains and routes of several steps aren't counted, and can be far faster. Against 5 measured rates of silanes' and aluminium alkyls' eliminations at high pressure, the rates were off by a mean factor of 18.1 in ωB97M-V, 19.8 in PBE0-D3(BJ) and 86.0 in r²SCAN-D4. As free-energy barriers, in ωB97M-V, 8 differences between them of over 0.2 eV (0.68 on average) were 29% off, and 100% had the right sign. So ωB97M-V missed our pass mark (tenfold, with differences under 50% off and 85% right in sign). No transition metal's rate was checked, nor the slowing at low pressure. These rates aren't in the simulation.", "[Cu(iPr-amd)]2": {"fastest_at_400_°C": "Cu(iPr-amd) → CuH + CH3CH(CH3)NC(CH3)NC(CH3)CH3", "doubts": ["These are the rates of the route through single Cu(iPr-amd) alone, and neither the vapour's rate nor a ceiling on it: at 300 °C it's mostly oligomers, which may decompose far faster by themselves."], "log10 of the calculated channels' forward rate per second at 200, 300 and 400 °C": {"ωB97M-V": [-9.6, -4.2, -0.9], "PBE0-D3(BJ)": [-11.1, -5.0, -1.5], "r²SCAN-D4": [-12.3, -6.6, -3.1], "ωB97M(2)": [-13.4, -6.9, -2.8]}, "notes_on_the_results": {"doubts": ["The splitting of Cu2(iPr-amd)2 isn't counted as decomposition. In ωB97M-V, under 0.1% of the formula units in 10 Pa are single Cu(iPr-amd) at 100 °C, and under 0.1% at 400 °C. The total lacks their reactions with each other, and the oligomers' own channels."]}}, "N2H4": {"fastest_at_400_°C": "N2H4 → 2 NH2", "doubts": ["The total lacks N2H4 → NHNH + H2, which has no rate but may be faster."], "log10 of a ceiling on the calculated channels' forward rate per second at 200, 300 and 400 °C": {"ωB97M-V": [-16.7, -11.6, -8.0], "PBE0-D3(BJ)": [-16.1, -11.1, -7.6], "r²SCAN-D4": [-13.5, -9.0, -5.9], "ωB97M(2)": [-16.8, -11.7, -8.1], "CCSD(T)": [-15.6, -10.7, -7.3]}}}}, "simulated_growth": {"about": "Simulated every 25 °C. Growth is the metal's atoms a nm² in the last cycle, and counts from 0.15. It's unlimited, as in chemical vapour deposition, if it's over 30 or if a dose of the precursor by itself still deposits over a quarter as much after 200 to 1,900 s of it, on the shared steps, which lack any traps or routes that this cycle's add. That deposit may then still be changing, by tenfold or more. What one reactant deposits otherwise is named at about that share, and etching is a net loss of the metal. Such rates assume an endless supply of gas. Self-limited growth needn't be saturated, since the cycle may clear the residues that stop a reactant by itself. A window is where growth is self-limited, the metal's share of the deposit is within 9 at.% of the film's, the precursor doesn't go on depositing with its residues, and no foreign solid is named. One is named only if it's favoured at the end of every dose (in unlimited growth, of the precursor's), among the elements and the incomplete set of compounds, nearly all binary, that were calculated. The face also has to hold over one atom a nm² of each of its foreign elements, even if only in whole ligands, so a solid may be favoured within a window too. Of several, the one that gains most for each of its atoms is named, though another may be more stable. All four functionals put every checked deposition from a halide, a carbonyl or RuO4 too far uphill, by about half of its enthalpy's mean size, so a lack of growth, or etching, may be false even where they agree.", "doubt": "As the precursor lands, a ligand already lets go of much of its hold on the metal, so its binding includes that, and its first barriers aren't those of the whole molecule. Whether a search finds such a form is partly chance, and can make similar precursors' binding differ by over 2 eV. The precursor's carbon has no sink in the model's main runs, so any that stays shuts the face, and limits the growth by assumption. A lack of deposition by the precursor alone, or a window's upper end, is therefore no sign that it's stable. In the other limit, if its carbon can also become graphite with no barrier, which may be too easy, the precursor alone first goes on depositing at 50 °C in rev-vdW-DF2. Only bare C atoms and chains become graphite, so any other fragments can jam the face, and delay that by over 100 K. Near or below the simulated amounts of N*, DFT's layers rebuild the face or react, so their saturation is unsure, and a real face may go on reacting.", "rev-vdW-DF2": {"outcomes": {"50 to 125 °C": "unlimited growth, with solid Cu3N (which is unstable to its elements at 300 °C, and so stands for an impure film) favoured", "150 to 300 °C": "unlimited growth", "325 to 650 °C": "unlimited growth, with solid C favoured"}, "°C": [100, 150, 200, 250, 300, 350, 400], "Cu in a cycle": [1.7, 30, 240, 1200, 4300, 12000, 21000], "Cu from the precursor alone, with no sink for its carbon": [5.0, 32, 250, 1200, 4300, 12000, 21000], "Cu from the precursor alone, if its residues can form solids, and its carbon graphite, with no barrier": [5.0, 32, 250, 1200, 4300, 12000, 21000], "still_changing_in_the_last_cycle": "75 °C", "C left in broken ligands by its first dose": [4.0, 13, 1.1, 0.5, 0.12, 0.018, 0.015]}, "r²SCAN+rVV10": {"outcomes": {"50 to 100 °C": "unlimited growth, with solid Cu3N (which is unstable to its elements at 300 °C, and so stands for an impure film) favoured", "125 to 275 °C": "unlimited growth", "300 to 650 °C": "unlimited growth, with solid C favoured"}, "°C": [100, 150, 200, 250, 300, 350, 400], "Cu in a cycle": [3.3, 480, 5800, 29000, 110000, 210000, 200000], "Cu from the precursor alone, with no sink for its carbon": [5.7, 550, 5900, 31000, 110000, 210000, 200000], "Cu from the precursor alone, if its residues can form solids, and its carbon graphite, with no barrier": [5.7, 550, 5900, 31000, 110000, 210000, 200000], "C left in broken ligands by its first dose": [11, 10, 10, 10, 4.0, 2.3, 2.2]}, "optB88-vdW": {"outcomes": {"50 to 175 °C": "unlimited growth, with solid Cu3N (which is unstable to its elements at 300 °C, and so stands for an impure film) favoured", "200 to 350 °C": "unlimited growth", "375 to 650 °C": "unlimited growth, with solid C favoured"}, "°C": [100, 150, 200, 250, 300, 350, 400], "Cu in a cycle": [11, 60, 430, 2100, 8400, 24000, 55000], "Cu from the precursor alone, with no sink for its carbon": [11, 61, 430, 2200, 8400, 24000, 55000], "Cu from the precursor alone, if its residues can form solids, and its carbon graphite, with no barrier": [11, 61, 430, 2200, 8400, 24000, 55000], "still_changing_in_the_last_cycle": "125 °C", "C left in broken ligands by its first dose": [2.7, 9.6, 1.2, 0.52, 0.43, 0.065, 0.022]}, "RPBE": {"outcomes": {"50 to 325 °C": "no growth of Cu", "350 to 550 °C": "no growth of Cu, with solid C favoured", "575 to 650 °C": "no growth of Cu"}, "°C": [100, 150, 200, 250, 300, 350, 400], "Cu in a cycle": [0, 0, 0, 0, 0, 0, 0], "Cu from the precursor alone, with no sink for its carbon": [0, 0, 0, 0, 0, 0, 0], "Cu from the precursor alone, if its residues can form solids, and its carbon graphite, with no barrier": [0, 0, 0, 0, 0, 0, 0], "C left in broken ligands by its first dose": [0, 0, 0, 0, 0.013, 0.092, 0.44], "at_400_°C_where_the_cycles_give_no_growth": {"left_on_each_nm2": {"Cu(CH3CH(CH3)NC(CH3)NC(CH3)CH3)*": 0.58}, "most_limiting_step": "None was found within a few cycles, but making NH* + N* → NHN* ten times faster both ways helps later. Over the last 20 of 200 more cycles the mean growth is 2.2e-05 with that haste, and 1.4e-05 without. No other step was followed so long."}}, "rev-vdW-DF2, if every adsorbate crowds every other": {"50 to 200 °C": "no growth of Cu, with solid Cu3N (which is unstable to its elements at 300 °C, and so stands for an impure film) favoured", "225 °C": "no growth of Cu", "250 to 325 °C": "unlimited growth", "350 to 650 °C": "unlimited growth, with solid C favoured"}}, "one_simulated_cycle": {"about": "Cycle 100 of rev-vdW-DF2's simulation at 50 °C, on each nm². Only the largest amounts are given.", "doses": [{"dose": "[Cu(iPr-amd)]2", "gases_given_off_less_taken_up": {"[Cu(iPr-amd)]2(g)": -0.35, "CH3CH(CH3)NC(CH3)NC(CH3)CH3(g)": 0.35, "HiPr-amd(g)": 0.2, "N2H4(g)": 0.011, "NH3(g)": 0.0089}, "left_after_its_purge": {"NH*": 3.5, "NH2NH*": 2.2, "CH3CH(CH3)NC(CH3)NC(CH2)CH3*": 0.58, "CH3CH(CH3)NC(CH3)NC(CH2)CH2*": 0.3, "iPr-amd*": 0.24, "Cu(CH3CH(CH3)NC(CH3)NC(CH3)CH3)*": 0.17}}, {"dose": "N2H4", "gases_given_off_less_taken_up": {"HiPr-amd(g)": 0.14, "N2H4(g)": -0.034, "NH3(g)": 0.027, "CH3CH(CH3)NC(CH3)NC(CH3)CH3(g)": 0.025}, "left_after_its_purge": {"NH*": 3.5, "NH2NH*": 2.3, "CH3CH(CH3)NC(CH3)NC(CH2)CH3*": 0.63, "CH3CH(CH3)NC(CH3)NC(CH2)CH2*": 0.31, "Cu(CH3CH(CH3)NC(CH3)NC(CH3)CH3)*": 0.17}}], "atoms_still_piling_up_in_each_cycle": {"H": 0.015, "N": 0.0086}}, "simulated_window_up_to_400_°C": {"rev-vdW-DF2": "none", "r²SCAN+rVV10": "none", "optB88-vdW": "none", "RPBE": "none", "agreement": "No functional has one.", "rev-vdW-DF2, if every adsorbate crowds every other": "none"}}